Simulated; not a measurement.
{"formula": "C19H15N3", "space_group": "P-1", "property": "spin–orbit splittings at the band edges", "method": {"name": "r²SCAN with spin–orbit coupling", "program": "dft", "known_error": "In our tests on 11 semiconductors with no atom heavier than tellurium, r²SCAN's split-off energies were typically 5% under the measured ones (in Carrier and Wei, arXiv:cond-mat/0403409), while its gaps are usually too narrow, and its spin splittings have had only one test against measurement (Sakano et al., arXiv:1205.3005)."}, "notes": ["The bands, and so the gap, were made self-consistent with spin–orbit coupling, with no atom moved.", "The crystal has an inversion, which with time reversal keeps every level twofold, so no band's spins are split.", "Coordinates of k are in the reciprocal axes of the conventional cell.", "The remaining notes are on the crystal's structure and ground state.", "In a crystal of molecules, the gap in r²SCAN+rVV10 was typically 35 to 45% narrower than by G₀W₀ in our tests."], "structure": {"cell": {"a": 8.039, "b": 8.278, "c": 11.284, "alpha": 77.46, "beta": 81.24, "gamma": 71.22}, "sites": [["C", "2i", 0.0093, 0.3128, 0.4454], ["C", "2i", 0.0129, 0.6109, 0.7717], ["C", "2i", 0.024, 0.8365, 0.1905], ["C", "2i", 0.0605, 0.3942, 0.3307], ["C", "2i", 0.0926, 0.175, 0.8858], ["C", "2i", 0.1165, 0.7739, 0.5423], ["C", "2i", 0.1272, 0.7434, 0.9726], ["C", "2i", 0.1369, 0.7, 0.7586], ["C", "2i", 0.19, 0.7808, 0.644], ["C", "2i", 0.2042, 0.7964, 0.1559], ["C", "2i", 0.2581, 0.7489, 0.041], ["C", "2i", 0.3131, 0.9738, 0.2582], ["C", "2i", 0.3287, 0.811, 0.2339], ["C", "2i", 0.4053, 0.2821, 0.0192], ["C", "2i", 0.4161, 0.7199, 0.961], ["C", "2i", 0.4279, 0.9918, 0.3315], ["C", "2i", 0.429, 0.3167, 0.639], ["C", "2i", 0.4441, 0.1536, 0.6162], ["C", "2i", 0.4594, 0.6655, 0.2851], ["H", "2i", 0.0237, 0.454, 0.1388], ["H", "2i", 0.028, 0.1225, 0.7228], ["H", "2i", 0.0651, 0.3194, 0.5252], ["H", "2i", 0.1567, 0.4641, 0.3207], ["H", "2i", 0.1577, 0.8374, 0.4535], ["H", "2i", 0.2326, 0.1445, 0.8557], ["H", "2i", 0.2124, 0.086, 0.2174], ["H", "2i", 0.2879, 0.8478, 0.6358], ["H", "2i", 0.3146, 0.3148, 0.0983], ["H", "2i", 0.3298, 0.4306, 0.5982], ["H", "2i", 0.3558, 0.3746, 0.9383], ["H", "2i", 0.3558, 0.1397, 0.5579], ["H", "2i", 0.4053, 0.1548, 0.0066], ["H", "2i", 0.4175, 0.1199, 0.3463], ["H", "2i", 0.4731, 0.5387, 0.2657], ["N", "2i", 0.0451, 0.2215, 0.9947], ["N", "2i", 0.2104, 0.7087, 0.8617], ["N", "2i", 0.3849, 0.6982, 0.8548]], "relaxed_in": "r²SCAN+rVV10", "starting_structure": "a measured one from the Crystallography Open Database"}, "values": {"r²SCAN_gap_without_the_coupling_eV": 3.02, "r²SCAN_gap_with_the_coupling_eV": 3.02, "valence_top_at": "zone-boundary point k = (0, 0.5, 0)", "conduction_bottom_at": "near k = (0.12, 0.08, −0.21)", "valence_spin_splitting_meV": 0, "valence_spin_splitting_coefficient_α_eV_Å": 0, "conduction_spin_splitting_meV": 0, "conduction_spin_splitting_coefficient_α_eV_Å": 0}, "ground_state": {"method": "r²SCAN+rVV10", "program": "dft", "energy_above_hull_meV_per_atom": 194, "magnetic_order": "none"}, "notes_on_the_results": {"notes": ["Without the coupling, neither edge is a threefold level that lies clear of the other bands, so no split-off energy is given."]}, "run_times": {"this_property": ["r²SCAN single point, 2 runs (74 atoms): 7 s (18 k-points) and 15 s (60 k-points) on 16 vCPUs (AMD EPYC).", "r²SCAN single point with band energies, 2 runs (74 atoms, 18 k-points): 29 s (bands at 100 k-points) and 37 s (bands at 68 k-points) on 16 vCPUs (AMD EPYC).", "r²SCAN+SOC single point with band energies (74 atoms, 18 k-points, with a search for the band edges over many further k-points): 32 s on 16 vCPUs (AMD EPYC).", "Together these used 32 vCPU-minutes."]}}